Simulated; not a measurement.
{"formula": "BaRh2SnGe", "space_group": "I4mm", "property": "optical response and colour of a metal", "method": {"name": "r²SCAN", "program": "dft", "known_error": "In our tests on 21 metals, its reflectance near 633 nm missed the measured one by 4 percentage points in the median, but by 19 to 28 in copper, TiN and AuAl₂, and in an earlier test by 38 in VN."}, "notes": ["The spectrum is that of independent particles, without local fields or spin–orbit coupling. The free electrons' damping isn't calculated, but taken as 0.1 eV. The transitions between bands are smeared by 0.1 eV, and their lifetimes, which would smooth peaks and dips, are left out.", "A reflectance is a flat surface's at normal incidence, and the colour is that of its mirror reflection in daylight. They and ε are means over polarisations. The film is free-standing and has that mean ε, and the sunlight is AM1.5G. The sphere is far smaller than the wavelength, and a value for a range is a mean over photon energy.", "The lowest plasmon is taken as the first energy at which ε₁ rises through zero with an ε₂ under 2, or under 5 if that zero is sharp. The strongest peak of energy loss can lie far higher. Over 8 eV ε₁ often grazes zero, so the plasmon can be many eV wide, and another zero could have counted. Its energy hasn't been tested against measurement."], "structure": {"cell": {"a": 4.306, "c": 12.368}, "sites": [["Ba", "2a", 0, 0, 0], ["Rh", "4b", 0, 0.5, 0.2309], ["Sn", "2a", 0, 0, 0.3499], ["Ge", "2a", 0, 0, 0.6402]], "relaxed_in": "r²SCAN", "starting_structure": "a calculated one from the Open Quantum Materials Database"}, "values": {"unscreened_plasma_energy_of_free_electrons_eV": 3.15, "least_unscreened_plasma_energy_over_polarisations_eV": 2.71, "polarisation_of_plasmon_and_onset": "along c", "lowest_plasmon_eV": 11.59, "interband_onset_eV": null, "reflectance_percent": {"450 nm": 46, "550 nm": 45, "633 nm": 48, "650 nm": 50}, "permittivity_at_633_nm": {"ε1": 0.68, "ε2": 14}, "interband_ε2": {"0.5 eV": 23, "0.75 eV": 25, "1 eV": 21, "1.25 eV": 20, "1.5 eV": 27, "2 eV": 14, "3 eV": 11, "5 eV": 5.6}, "colour_CIELAB": {"L*": 74, "a*": 0, "b*": 0, "C*": 0}, "sunlight_absorbed_by_an_opaque_piece_percent": 49, "daylight_through_a_10_nm_film_percent": 29, "width_of_hyperbolic_range_eV": 0.0, "absorption_of_a_small_sphere_in_water_um2_per_um3": {"400 to 700 nm": 18, "700 to 1350 nm": 5.6}, "mean_interband_ε2_from_800_to_2500_nm": 23}, "ground_state": {"method": "r²SCAN", "program": "dft", "energy_above_hull_meV_per_atom": 6, "magnetic_order": "none"}, "notes_on_the_results": {"notes": ["The free electrons' plasma energy is 3.15 eV (2.7 across c and 3.9 along c). The plasmon is given for light polarised along c, where the crystal conducts best. That polarisation's ε₁ first rises through zero at 0.99 eV, but with an ε₂ of 18 that is too damped to count as a plasmon. The lowest zero that is sharp, or has little loss, is the plasmon at 11.59 eV.", "Up to 8 eV, the mean ε₂ of the transitions between bands has local peaks of 27 at 0.7 eV and 27 at 1.5 eV. For light polarised along c, the ε₂ of the transitions between bands is already over 1 at 0.3 eV, the lowest energy that is looked at, so no onset is given. A clear window, in which it stays under 1 just above the plasmon, is looked for only where the plasmon lies under 5 eV.", "At 633 nm, by axis, ε is 1.9 + 18i across c and −1.8 + 7.7i along c. Depending on the polarisation, it reflects 50% across c and 44% along c, a contrast of 6 points.", "The absorption of a small sphere of it in water has no strong, clear peak between 0.5 and 5 eV, but rises to 62 μm² per μm³ by 5 eV. The sphere's plasmon needs ε₁ near −3.5 and a small ε₂.", "From 2.36 eV to 4.59 eV, ε₁ is negative for one polarisation and positive for another, and that is the widest of several such stretches. But to count as hyperbolic it has to be larger in size than ε₂ in both, and no such range is 0.05 eV wide. Within that stretch it comes nearest at 3.48 eV, where ε is −3.4 + 8.0i across c and 3.7 + 8.0i along c."]}, "run_times": {"this_property": ["r²SCAN single point with independent-particle optics (5 atoms, 512 k-points, 48 empty bands, k·p interpolation between the k-points): 7.5 min on 4 vCPUs (AMD EPYC)."]}}